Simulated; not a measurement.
{"formula": "C12H12Br2CdN2O2", "space_group": "P-1", "property": "point defect", "of": {"defect": "N vacancy"}, "method": {"name": "r²SCAN+rVV10 supercell at one k-point, searched from several starting structures in PBEsol, corrected for its size, and set against HSE06's band edges", "program": "VASP 6.6.1, with our DFT code for the band edges and the permittivity, and pydefect 0.10.1 for the correction", "known_error": "Seven anion vacancies' levels were 0.6 eV from measured ones on average; formation energies were 0.5 eV off for Schottky and Frenkel pairs, nearly all in halides, and a like calculation of neutral oxygen vacancies was 0.8 eV off."}, "notes": ["Charges from +3 to −1 were calculated, in a supercell of 124 atoms whose images lie 10.7 Å apart. There, at one mean-value k-point, away from Γ, VASP relaxed 14 defect structures with PBEsol, and then, with r²SCAN+rVV10, the best at each charge that the defect held. A relaxation stops, often at its first step in the second functional, once it is predicted to gain under 4 meV more in the first or 8 meV in the second, and that gain is counted. One that runs out of steps may have up to 50 meV left. The size correction (after Kumagai and Oba) uses a static permittivity of 4.1 to 5.9 by axis.", "Only the nearest neighbours are listed, so longer bonds may be left out.", "The remaining notes are on the crystal's structure and ground state.", "The gap in r²SCAN+rVV10 is typically 20 to 30% too narrow, by our tests."], "caution": "Some of these results are doubtful; see the notes after them.", "values": {"stable_charges": null, "transition_levels": null, "formation_energy_with_fermi_level_at_valence_band_top_eV": null, "formation_energy_with_fermi_level_in_mid_gap_eV": null}, "structure": {"cell": {"a": 4.011, "b": 7.966, "c": 9.972, "alpha": 83.56, "beta": 83.28, "gamma": 84.32}, "sites": [["N", "2i", 0.0224, 0.2136, 0.7972], ["H", "2i", 0.0359, 0.6003, 0.0653], ["H", "2i", 0.0717, 0.909, 0.6873], ["H", "2i", 0.1689, 0.4154, 0.332], ["H", "2i", 0.1951, 0.5907, 0.7535], ["H", "2i", 0.3896, 0.6125, 0.1505], ["H", "2i", 0.3374, 0.7063, 0.5263], ["Cd", "1a", 0, 0, 0], ["C", "2i", 0.0242, 0.508, 0.7216], ["C", "2i", 0.1151, 0.6182, 0.1634], ["C", "2i", 0.1921, 0.2382, 0.6802], ["C", "2i", 0.264, 0.9472, 0.6072], ["C", "2i", 0.3555, 0.1132, 0.5914], ["C", "2i", 0.409, 0.8349, 0.5164], ["O", "2i", 0.2161, 0.4004, 0.6263], ["Br", "2i", 0.4208, 0.188, 0.1024]], "relaxed_in": "r²SCAN+rVV10", "starting_structure": "a measured one from the Crystallography Open Database"}, "ground_state": {"method": "r²SCAN+rVV10", "program": "our DFT code", "energy_above_hull_meV_per_atom": 217, "magnetic_order": "none"}, "notes_on_the_results": {"notes": ["The band edges are HSE06's, by our DFT code, 3.5 eV apart. Aligned by the mean electrostatic potential, HSE06's valence-band top lies 0.39 eV below r²SCAN+rVV10's, and its conduction-band bottom 0.34 eV above r²SCAN+rVV10's, whose gap is 2.74 eV with the supercell's settings. Unless it is said below, a deep level stays put while those edges move, so its depth changes by that edge's shift.", "The defect's levels aren't settled, since at a charge of +3 the whole cell rearranged. Started from the same rearrangement, the perfect supercell gains nothing that matters in PBEsol, so the rearrangement is the defect's own, and reaches too far for this cell.", "The study goes on without counting those runs of the defect, so none of the numbers below is settled. That leaves no calculated state at a charge of +3, though one there may be stable. It may lie far lower, so any formation energy below may be far too high, and any charge beyond those that were calculated is a guess. As the Fermi level rises through the gap, the defect's charge goes from +1 to 0. (+1/0) lies 1.66 eV above the valence-band top and 1.82 eV below the conduction-band bottom.", "At a charge of +1, one H atom nearby moves 1.6 Å towards the site, and then has 1 C at 1.10 Å, while one other H atom moves 1.6 Å towards the site. At a charge of 0, with one unpaired electron and 37% of the atoms' spin on two C, one H atom nearby moves 1.5 Å, and then has 1 C at 1.09 Å, while one other H atom moves 1.5 Å towards the site.", "Formation energy, not settled: 0.89 eV with the Fermi level in mid-gap (−0.77 eV at the valence-band top and 0.89 eV at the conduction-band bottom), with a chemical potential, counted from the element at 0 K, of −0.87 eV for N, in equilibrium with elemental C, solid CH₄ from the Materials Project, solid H₂O from the Materials Project, solid Cd(NH₃)₂Br₂ (structure by analogy), solid NH₄Br from the Materials Project and solid Cd(OH)Br from our own calculations. By these energies the crystal can't form from Br₂, H₂, N₂ and O₂ at 1000 K and 1 bar (−1.08 eV for Br, −0.71 eV for H, −1.03 eV for N and −1.10 eV for O), so, of the growths that its competing phases allow, the one that needs the least of those gases is taken, whether or not it is the best. Where the energy is below zero, the defect would form until it had moved the Fermi level. These energies put the crystal 217 meV per atom above its competing phases of other formulas, so it is taken as level with them, which narrows the chemical potentials' range or fixes them.", "At a charge of +1 the defect can capture an electron from the conduction-band bottom, which frees 1.82 eV. Its luminescence isn't settled, since its levels aren't, so these numbers are only for information. The atoms then move, by 2.1 amu^½ Å in mass-weighted distance, and give 0.34 eV to phonons, so the emission peaks at 1.48 eV. Of that relaxation, 0.15 eV is the correction for the cell's size, mostly for the ions' polarisation beyond it. The motion and its forces are only those within the cell. By the forces that set off that motion, the phonons' mean energy is 132 meV, and so the Huang–Rhys factor is 2.6. That makes the band 0.50 eV wide at half its height in the cold, and 0.51 eV at 300 K. The two states' parabolas cross 1.6 eV up, which is the classical barrier to capture without light. Any error in HSE06's gap passes into these energies.", "At a charge of +3 at least one starting structure didn't settle, or rearranged the whole cell, and is left out.", "These further numbers aren't settled. A state at a charge of +3 isn't counted, since the whole cell rearranged. If it is counted, then by r²SCAN+rVV10's own states, at +3, +1, 0 and −1, the uncounted state at a charge of +3 misses being stable by 0.15 eV."]}, "run_times": {"this_property": ["Our DFT code, r²SCAN single point, 2 runs (31 atoms): 7 s (36 k-points) and 19 s (144 k-points) on 16 vCPUs (AMD EPYC).", "Our DFT code, r²SCAN single point with band energies, 3 runs (31 atoms, 36 k-points): from 6 s (bands at 15 k-points) to 15 s (bands at 114 k-points) on 16 vCPUs (AMD EPYC), summing to 30 s.", "Our DFT code, HSE06 single point with band energies (31 atoms, 36 k-points, bands at 2 k-points): 3.4 min on 16 vCPUs (AMD EPYC).", "Our DFT code, r²SCAN single point with band energies (31 atoms, 64 k-points, bands at 4 k-points): 8 s on 16 vCPUs (AMD EPYC).", "Our DFT code, r²SCAN DFPT Γ-point phonons, permittivity and Born charges with their ground state (31 atoms, 56 k-points, further k-points of its own for the field's response): 85 s on 16 vCPUs (AMD EPYC).", "pydefect, finite-size charge corrections, 17 runs: 2 to 3 s each on 4 vCPUs (AMD EPYC), summing to 41 s.", "Its runs, timed or not, include those on the perfect crystal, and any on an element, but not those behind its hull of competing phases."]}}